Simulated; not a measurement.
{"formula": "C11H16O2S5", "space_group": "P2_1", "property": "Bader charges", "method": {"name": "r²SCAN+rVV10, with Bader's analysis of the density", "program": "our DFT code", "known_error": "In our tests on over 100 crystals, our DFT code's and VASP's mean charges of an element differed by 0.01 e in the median, and by about 0.3 e at most, in perchlorates, where our DFT code's match a calculation with all the electrons."}, "notes": ["Sites are numbered by element in the order of the structure's list, and are given only where an element's atoms differ by 0.05 e or more.", "A Bader charge is not an oxidation state: in a salt it's usually smaller, and in an alloy it also counts how the atoms share the space.", "Our own script averages the atoms' charges, and gives any maximum of the density on a bond between two like atoms of a non-metal or metalloid to those atoms.", "The remaining notes are on the crystal's structure and ground state.", "In a crystal of molecules, the gap in r²SCAN+rVV10 was typically 35 to 45% narrower than by G₀W₀ in our tests."], "structure": {"cell": {"a": 8.878, "b": 8.186, "c": 10.011, "beta": 96.89}, "sites": [["C", "2a", 0.0707, 0, 0.3465], ["C", "2a", 0.0897, 0.1257, 0.854], ["C", "2a", 0.1331, 0.7349, 0.071], ["C", "2a", 0.1864, 0.6921, 0.6098], ["C", "2a", 0.1893, 0.2808, 0.1781], ["C", "2a", 0.192, 0.1191, 0.3938], ["C", "2a", 0.2106, 0.2504, 0.9035], ["C", "2a", 0.2453, 0.2397, 0.3198], ["C", "2a", 0.2512, 0.6998, 0.9791], ["C", "2a", 0.2782, 0.6913, 0.7471], ["C", "2a", 0.4141, 0.2523, 0.5527], ["H", "2a", 0.0376, 0.1597, 0.7525], ["H", "2a", 0.0322, 0.0179, 0.2401], ["H", "2a", 0.0764, 0.2304, 0.1515], ["H", "2a", 0.079, 0.853, 0.0443], ["H", "2a", 0.1018, 0.7902, 0.6038], ["H", "2a", 0.115, 0.8757, 0.3598], ["H", "2a", 0.141, 0.005, 0.8473], ["H", "2a", 0.1633, 0.373, 0.9108], ["H", "2a", 0.1884, 0.7421, 0.175], ["H", "2a", 0.1826, 0.4128, 0.1636], ["H", "2a", 0.262, 0.7145, 0.533], ["H", "2a", 0.2946, 0.2574, 0.832], ["H", "2a", 0.3115, 0.5849, 1.0062], ["H", "2a", 0.3352, 0.7989, 0.9885], ["H", "2a", 0.3541, 0.5848, 0.759], ["H", "2a", 0.3493, 0.8017, 0.7587], ["O", "2a", 0.0244, 0.6066, 0.059], ["O", "2a", 0.1765, 0.6911, 0.8457], ["S", "2a", 0.0923, 0.5017, 0.5585], ["S", "2a", 0.2819, 0.099, 0.5566], ["S", "2a", 0.3171, 0.1977, 0.0641], ["S", "2a", 0.3954, 0.3526, 0.3997], ["S", "2a", 0.459, 0.7992, 0.318]], "relaxed_in": "r²SCAN+rVV10", "starting_structure": "a measured one from the Crystallography Open Database"}, "values": {"mean_charges_e": {"C": 0.06, "H": 0.06, "O": -1.14, "S": 0.14}, "charges_of_unlike_sites_e": {"C1": -0.07, "C2": 0.51, "C3": 0.49, "C4": -0.1, "C5": -0.07, "C6": -0.15, "C7": -0.11, "C8": -0.15, "C9": 0.5, "C10": 0.52, "C11": -0.68, "H1": 0.02, "H2": 0.1, "H3": 0.12, "H4": 0.04, "H5": 0.05, "H6": 0.07, "H7": 0.04, "H8": 0.06, "H9": 0.02, "H10": 0.09, "H11": 0.06, "H12": 0.07, "H13": 0.03, "H14": 0.04, "H15": 0.04, "H16": 0.02, "S1": -0.02, "S2": 0.32, "S3": -0.03, "S4": 0.32, "S5": 0.11}, "mean_basin_volumes_Å3": {"C": 8.7, "H": 6.2, "O": 12.2, "S": 27.1}}, "ground_state": {"method": "r²SCAN+rVV10", "program": "our DFT code", "energy_above_hull_meV_per_atom": 176, "magnetic_order": "none"}, "notes_on_the_results": {"notes": ["The remaining notes are on the crystal's structure and ground state.", "Its volume ends 6% smaller than in the measured structure from which it began. The calculation leaves out thermal and zero-point expansion."]}, "run_times": {"this_property": ["Our DFT code, r²SCAN+rVV10 single point with Bader charges (68 atoms, 54 k-points): 70 s on 16 vCPUs (Intel Xeon)."]}}